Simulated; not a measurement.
{"formula": "MgV2O4", "space_group": "Pbcm", "property": "altermagnetism and spin splitting", "method": {"name": "r²SCAN+U (U = 1 eV on V)", "program": "dft", "known_error": "Its classing of a given order agreed with a second analysis for all 137 antiferromagnets in our tests, so it is as sure as the calculated order and structure."}, "notes": ["The remaining notes are on the crystal's structure and ground state.", "In our tests on oxides, the gap in r²SCAN with a U missed measured ones by 0.5 eV on average, and was about as often too wide as too narrow.", "r²SCAN+U can choose the wrong magnetic order, or give one to a crystal that really has none."], "structure": {"cell": {"a": 2.876, "b": 9.657, "c": 9.734}, "sites": [["Mg", "4d", 0.2236, 0.1338, 0.25], ["V", "8e", 0.2625, 0.6194, 0.5726], ["O", "4c", 0.2135, 0.25, 0], ["O", "4d", 0.2827, 0.7865, 0.25], ["O", "8e", 0.2614, 0.5238, 0.1147]], "relaxed_in": "r²SCAN+U (U = 1 eV on V)", "starting_structure": "a calculated one from the Materials Project"}, "values": {"is_altermagnet": false, "largest_spin_moment_within_a_sphere_μB": 1.47, "best_other_order_less_best_altermagnet_meV_per_magnetic_atom": -67}, "measured": ["Measured on MgV2O4 (tetragonally distorted spinel, I-4m2): ordered moment 0.47 μB (for V, neutron diffraction)."], "ground_state": {"method": "r²SCAN+U", "program": "dft", "energy_above_hull_meV_per_atom": 62, "magnetic_order": "antiferromagnetic"}, "notes_on_the_results": {"notes": ["In the calculated order, spins are opposed in all of the V–V pairs at 2.88 Å and in all at 3.03 Å. The real crystal's pattern can be another.", "It isn't an altermagnet, since a translation takes one spin's atoms to the other's, which makes the two spins' bands the same at every k-point. Of the orders that were searched, the best altermagnet lies 67 meV per V higher. That compares the best order of each sort on the structure and k-points of the search's rougher runs, and so leaves out what each gains by relaxing.", "The remaining notes are on the crystal's structure and ground state.", "The crystal lies 62 meV per atom above another structure of this formula, one from the Materials Project in space group I4_1/a."]}}